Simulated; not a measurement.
{"material": "amorphous Si₃₁Se₆₄Te₅", "family": "infrared chalcogenide glasses", "design": {"base": "Se", "second": "Te", "second_percent": 5, "third": "Si", "third_percent": 31, "fourth": null, "fourth_percent": 0}, "nominal_atomic_percent": {"Se": 64.0, "Si": 31.0, "Te": 5.0}, "method": "One cell of this glass, which learned potentials quenched from the melt and DFT then relaxed. One cell's values scatter about the glass's. The melts were cooled under a load, which was chosen to bring six trial glasses near their measured densities. So fast a quench leaves more disorder than a real glass has, and the composition may really crystallise or unmix. VASP then calculated the cells in r²SCAN+rVV10 at one k-point, without spin. A cell counts as relaxed if no force is over 0.15 eV/Å. A learned potential proposes how the ions follow a strain or a field, and directions in which it slides are pinned. That can leave one cell's modulus a fifth too high. The moduli are Voigt's averages, an upper bound. Neighbours are counted within 0.4 Å of the sum of their covalent radii but not across four-membered rings, and their means are over the atoms. The mean bond length averages each kind of bond's median. The formation energy is from the elements' crystals and molecules, whose runs had their own cutoff and k-meshes, with no correction. The electrons' responses are plain r²SCAN's. The spectrum is of independent electrons on a finer mesh, with the empty bands raised by HSE06's shift. Tauc's line is fitted where α is 100,000 to 400,000 per cm. The index is at 1550 nm, from that spectrum alone. The index leaves out the defects' absorption, below the Tauc gap or under 0.25 eV in r²SCAN. A nearly gapless cell's index can be a fifth from the others'.", "check_against_measurements": {"summary": "Against measurements on chalcogenide films and glasses, this method's mean error, and its root-mean-square error in a change, were: density 3% low and 4% (32 cases, and 1 with no value); Young's modulus 14% low and 20% (32 cases); index 7% high and 11% (18 cases); dielectric constant κ 4% high and 24% (8 cases, and 2 with no value); Tauc gap 22% low and 29% (27 cases). Over amorphous materials of all sorts, they were 1% high and 2% for 50 bond lengths, and 1% high and 13% for 53 coordination numbers. Between like materials the Tauc gap did no better than predicting no change. There were too few cases to judge dielectric constant κ. No formation energy or thermal conductivity was compared.", "properties": {"density": {"bar": "met", "least_change_taken_as_resolved": "10%"}, "Young's modulus": {"bar": "missed, with an error in a change of 20%, against a bar of 13% and 44% for predicting no change", "least_change_taken_as_resolved": "22%"}, "refractive index": {"bar": "missed, with an error in a change of 11%, against a bar of 3.5% and 22% for predicting no change", "least_change_taken_as_resolved": "13%"}, "mean bond length": {"bar": "missed, with an error in a change of 2.7% among films, against a bar of 2% and 22% for predicting no change", "least_change_taken_as_resolved": "4%"}, "mean coordination number": {"bar": "missed, with an error in a change of 13% (15% among films), against a bar of 10% and 69% for predicting no change", "least_change_taken_as_resolved": "17%"}}, "failed": {"Tauc gap, between like materials": "an error in a change of 29%, against a bar of 9% and 24% for predicting no change"}}, "atoms_in_the_cell": {"Se": 64, "Si": 31, "Te": 5}, "density_g_per_cm3": 3.24, "youngs_modulus_gpa": 12.243, "mean_coordination": 2.66, "mean_bond_length_angstrom": 2.323, "formation_energy_ev_per_atom": -0.349, "bulk_modulus_gpa": 9.45, "shear_modulus_gpa": 4.767, "failures": [], "structure_from_the_learned_potential": {"cubic_cell_side_angstrom": 14.885, "positions_angstrom": {"Se": [[11.305, 9.212, 13.955], [0.663, 10.134, 3.586], [8.457, 7.881, 1.239], [6.862, 11.7, 8.08], [8.592, 14.574, 2.5], [14.479, 0.587, 0.347], [11.166, 5.631, 2.726], [1.061, 14.578, 9.149], [4.328, 3.205, 7.138], [9.124, 11.54, 1.066], [7.674, 11.676, 4.604], [3.902, 0.725, 13.799], [9.982, 9.805, 6.757], [5.809, 9.031, 14.107], [1.984, 0.889, 5.784], [4.451, 3.517, 4.634], [14.647, 13.03, 12.291], [3.848, 9.863, 1.633], [12.978, 6.585, 8.234], [3.086, 0.7, 2.454], [3.383, 11.641, 12.818], [0.907, 3.557, 3.34], [3.564, 5.544, 11.732], [12.922, 4.134, 5.249], [2.495, 1.41, 10.063], [7.704, 1.638, 7.581], [14.131, 7.499, 1.009], [9.611, 6.764, 8.543], [7.434, 5.069, 5.834], [9.764, 2.714, 4.239], [11.501, 9.442, 2.838], [6.29, 8.173, 7.171], [1.469, 4.705, 14.746], [12.469, 0.608, 5.938], [9.261, 1.298, 10.775], [6.721, 4.872, 9.282], [2.05, 8.422, 9.662], [8.364, 11.223, 12.374], [8.476, 4.234, 0.814], [13.884, 7.334, 4.516], [8.312, 7.692, 12.047], [5.459, 9.496, 10.47], [6.933, 0.57, 5.608], [1.837, 12.682, 0.875], [14.745, 3.553, 8.439], [7.796, 0.619, 14.256], [13.054, 12.287, 0.667], [10.887, 3.371, 7.963], [12.428, 14.627, 9.715], [6.515, 3.098, 12.193], [5.823, 12.757, 0.164], [4.365, 4.01, 1.813], [14.726, 1.851, 12.005], [11.033, 9.659, 10.317], [2.072, 8.167, 13.498], [1.974, 6.462, 8.342], [3.291, 12.417, 4.392], [9.813, 13.439, 7.548], [2.512, 6.928, 2.956], [14.728, 6.076, 11.414], [11.213, 14.439, 13.371], [14.705, 13.809, 3.791], [5.94, 14.111, 11.422], [11.318, 12.548, 4.165]], "Si": [[5.972, 1.006, 12.903], [3.075, 6.113, 13.894], [9.389, 9.014, 8.815], [8.962, 0.605, 4.544], [9.793, 6.065, 0.954], [9.265, 12.482, 3.176], [2.363, 11.301, 2.598], [14.863, 5.702, 9.165], [14.425, 14.762, 10.824], [8.662, 11.661, 6.678], [12.569, 7.416, 2.673], [8.535, 2.166, 12.763], [2.208, 4.848, 2.012], [12.854, 4.444, 7.494], [0.482, 7.955, 2.882], [10.081, 9.47, 1.094], [2.06, 14.297, 4.032], [13.371, 13.91, 13.982], [2.643, 2.238, 4.072], [7.054, 9.57, 8.819], [4.613, 10.892, 14.626], [7.527, 6.359, 7.723], [11.368, 2.603, 5.848], [6.597, 3.651, 7.39], [10.638, 14.214, 5.587], [4.636, 13.493, 13.236], [11.366, 0.742, 11.431], [1.895, 7.087, 11.501], [6.908, 9.477, 12.184], [9.769, 9.432, 12.202], [14.732, 13.552, 1.56]], "Te": [[12.476, 3.019, 11.634], [11.151, 6.129, 13.692], [4.676, 1.128, 8.91], [5.169, 6.08, 0.432], [10.475, 3.316, 14.101]]}}, "structure_relaxed_by_dft": {"cubic_cell_side_angstrom": 14.983, "positions_angstrom": {"Se": [[11.303, 9.22, 14.029], [0.596, 10.175, 3.24], [8.299, 8.365, 1.291], [7.207, 11.795, 8.003], [8.598, 14.788, 2.533], [14.343, 0.545, 0.444], [10.749, 6.083, 3.225], [1.229, 14.844, 9.401], [4.532, 3.141, 7.033], [9.333, 11.871, 0.936], [8.05, 11.726, 4.558], [3.861, 0.453, 13.679], [10.304, 9.843, 6.797], [5.481, 8.736, 13.715], [2.397, 0.594, 5.702], [4.693, 3.423, 4.469], [14.748, 13.367, 12.363], [3.781, 9.744, 1.34], [13.101, 6.778, 8.18], [3.175, 0.634, 2.282], [3.265, 11.564, 12.632], [1.036, 3.39, 3.596], [3.23, 5.491, 11.984], [13.094, 4.315, 5.241], [2.638, 1.706, 9.987], [7.938, 1.68, 7.693], [13.913, 7.193, 1.119], [9.765, 6.766, 8.517], [7.599, 5.056, 5.829], [9.948, 2.807, 4.225], [11.612, 9.719, 2.678], [6.553, 8.226, 7.026], [1.27, 4.576, 0.017], [12.701, 0.758, 5.931], [9.587, 1.727, 11.104], [6.786, 4.932, 9.279], [2.029, 8.519, 10.035], [8.327, 11.09, 12.522], [7.715, 4.804, 1.929], [13.826, 7.657, 4.583], [8.392, 7.591, 12.005], [5.646, 9.499, 10.257], [7.206, 0.589, 5.718], [1.916, 12.812, 0.69], [14.783, 3.714, 8.584], [7.734, 0.339, 14.224], [13.293, 12.183, 0.544], [11.024, 3.5, 7.921], [12.692, 0.461, 10.02], [6.479, 2.97, 12.337], [5.839, 12.486, 14.781], [4.256, 3.955, 1.764], [0.32, 2.22, 12.076], [11.102, 9.674, 10.419], [1.739, 8.106, 13.832], [1.952, 6.594, 8.657], [3.456, 12.301, 4.061], [10.233, 13.516, 7.447], [2.326, 6.901, 2.953], [14.526, 6.238, 11.527], [11.187, 14.334, 13.428], [14.977, 13.816, 3.709], [5.929, 14.081, 11.273], [11.58, 12.895, 3.91]], "Si": [[5.96, 0.816, 12.859], [2.834, 6.078, 14.169], [9.58, 9.021, 8.81], [9.17, 0.701, 4.544], [9.255, 6.267, 1.463], [9.467, 12.719, 3.064], [2.383, 11.266, 2.292], [14.863, 5.863, 9.307], [14.714, 0.298, 11.09], [9.041, 11.741, 6.635], [12.389, 7.57, 2.807], [8.524, 2.155, 13.073], [2.094, 4.755, 2.12], [12.981, 4.613, 7.49], [0.286, 7.921, 2.813], [10.094, 9.701, 0.996], [2.256, 14.226, 3.844], [13.349, 13.955, 14.078], [2.877, 2.073, 4.029], [7.295, 9.634, 8.681], [4.519, 10.694, 14.376], [7.676, 6.371, 7.7], [11.569, 2.744, 5.822], [6.766, 3.659, 7.406], [10.919, 14.42, 5.481], [4.612, 13.354, 13.041], [11.618, 1.045, 11.928], [1.637, 7.118, 11.785], [6.948, 9.335, 12.087], [9.809, 9.367, 12.283], [14.873, 13.562, 1.456]], "Te": [[12.875, 2.88, 13.119], [10.617, 5.769, 14.296], [4.807, 1.178, 8.905], [5.094, 6.041, 0.464], [10.203, 3.092, 14.773]]}}, "run_times": ["melt and quench on a learned NEP in LAMMPS, and an anneal on PET-MAD-S 1.6, 6 runs (100 atoms): 884 to 1,286 s each on 4 vCPUs (AMD EPYC, Intel Xeon).", "r²SCAN+rVV10 relaxation in VASP, 6 runs (100 atoms): 302 to 1,863 s each on 16 vCPUs (AMD EPYC, Intel Xeon).", "r²SCAN response to a field in VASP, 4 runs (100 atoms): 955 to 6,604 s each on 16 vCPUs (AMD EPYC, Intel Xeon).", "r²SCAN+rVV10 force constants in VASP, 4 runs (100 atoms): 503 to 4,908 s each on 16 vCPUs (AMD EPYC, Intel Xeon).", "r²SCAN+rVV10 elastic constants in VASP, 6 runs (100 atoms): 736 to 1,434 s each on 16 vCPUs (AMD EPYC, Intel Xeon).", "HSE06 levels in VASP, 4 runs (100 atoms): 136 to 361 s each on 16 vCPUs (AMD EPYC, Intel Xeon).", "r²SCAN optical spectrum in VASP, 4 runs (100 atoms): 470 to 943 s each on 16 vCPUs (AMD EPYC, Intel Xeon)."]}